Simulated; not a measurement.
{"formula": "Cr3Pd2", "space_group": "C2/m", "property": "plasma frequency and Fermi velocity", "method": {"name": "r²SCAN", "program": "The DFT code and BoltzTraP2 26.3.1", "known_error": "In our tests on 28 metals, its plasma frequencies missed the measured ones by 13% in the median and were mostly too high, most of all in the magnets Fe and FeSn, at 1.7 and 2.6 times the measured."}, "notes": ["BoltzTraP2 interpolated the bands from 3094 irreducible k-points. The sums over the Fermi surface are at 300 K, without spin–orbit coupling. The plasma frequency is Drude's, unscreened. All electrons are taken to have one mean free path λ, which isn't calculated. Correlations that make electrons heavier are left out.", "These are the figures of the magnetic order that is given, and can change much with that order.", "The remaining notes are on the crystal's structure and ground state.", "r²SCAN puts the magnetic metals Cr, Fe and Co too low in energy beside many of their compounds, so one that has been made can seem unstable, most of all where that element is among its competing phases.", "r²SCAN can give a metal moments that are too large, or that the real one lacks, and can choose the wrong order.", "r²SCAN's large moments on Cr made several metals' volumes over 5% too large in our tests."], "structure": {"cell": {"a": 13.333, "b": 4.02, "c": 2.706, "beta": 95.54}, "sites": [["Cr", "2a", 0, 0, 0], ["Cr", "4i", 0.4031, 0, 0.3141], ["Pd", "4i", 0.1958, 0, 0.2222]], "relaxed_in": "r²SCAN", "starting_structure": "a calculated one from the Open Quantum Materials Database"}, "values": {"plasma_frequency_eV": 3.46, "rms_fermi_velocity_1e5_m_per_s": 3.38, "resistivity_times_mean_free_path_1e-16_ohm_m2": 15.3, "lowest_plasma_frequency_eV": 3.0, "highest_plasma_frequency_eV": 3.67, "resistivity_times_mean_free_path_along_best_axis_1e-16_ohm_m2": 13.3, "resistivity_times_mean_free_path_along_worst_axis_1e-16_ohm_m2": 20.0}, "ground_state": {"method": "r²SCAN", "program": "dft", "energy_above_hull_meV_per_atom": 93, "magnetic_order": "antiferromagnetic"}, "notes_on_the_results": {"notes": ["The plasma frequency is 3.00 eV at 4° from the normal to the bc plane and 3.67 across that direction, with a root mean square of 3.46. On their own k-mesh, these sums have 0.58 states per eV and atom at the Fermi level.", "The resistivity times λ is 13.3 × 10⁻¹⁶ Ω m² along b, 14.1 at 7° from c and 20.0 at 7° from the normal to the bc plane, with a harmonic mean of 15.3.", "The remaining notes are on the crystal's structure and ground state.", "The crystal's relaxation began in space group I4/mmm with 5 atoms in the primitive cell, and didn't keep that symmetry."]}, "run_times": {"this_property": ["r²SCAN single point with band energies, 14 runs (10 atoms, 640 k-points, spin-polarised): from 93 s to 9.3 min (both of those: bands at 320 k-points) on 4 vCPUs (Intel Xeon), summing to 44 min.", "BoltzTraP2, band interpolation and Boltzmann transport, 4 runs (10 atoms, 14 bands): from 8 s (152 irreducible k-points) to 83 s (3,094 irreducible k-points) on 4 vCPUs, summing to 1.9 min.", "Together these used 3.1 vCPU-hours."]}}